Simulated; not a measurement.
{"material": "amorphous SiO₂/largely crystalline HfO₂ with an oxide layer of 75% Ge and 25% Th", "family": "dipole layers between amorphous silica and largely crystalline hafnia", "design": {"dopant": "Ge", "codopant": "Th", "share": 25}, "added_cations_1e14_per_cm2": {"Ge": 5.44, "Th": 1.81}, "method": "Learned potentials made this structure. NEP89 quenched the two films, and PET-MAD relaxed them, and then, with every mass set to 25 u, melted the middle of the stack at 5000 K, held it at 3200 K for 4.5 ps, cooled it to 1400 K in 9 ps and then to 100 K, and relaxed it. r²SCAN at 500 eV (PAW, Γ point, dipole correction) then relaxed it for up to 12 steps, towards 0.12 eV/Å. Atoms tagged 0 stayed where the potentials put them, and those tagged 2 moved as one body. The undoped stacks' and crystalline oxides' values were calculated beforehand in the DFT code, with the same PAW files. A threshold shift is the vacuum step of a blank, which is the same stack with a layer of HfO₂, less this stack's.", "check_against_measurements": "This method missed its check: for six elements, differences between mean shifts were 0.32 V off, where 0.25 was allowed and predicting no change gives 0.44. That supports a large change's direction, and not its size. The other quantities are unchecked. No measured shift was compared for Ge. No measured shift was compared for Th.", "limits": "There is no silicon channel, gate metal or fixed charge, and the layer was put at the interface by hand. The potentials have no explicit long-range electrostatics. PET-MAD's energies favour large dipoles more than r²SCAN's do, so it probably exaggerates differences between layers. The slab's free faces can set its gap. The melt's height is fixed by an assumed volume for each oxide, which the added thickness mostly repeats.", "note": "This is one small glass. Its step scatters from glass to glass by 0.6 to 1.2 V, depending on the layer, so only the mean of many is a prediction. A state's shares are as the DFT code divides it among the atoms, and another division would give other shares.", "zero_of_the_shifts": "The blank only adds HfO₂ to HfO₂, which should shift nothing, yet its vacuum step lies 0.26 ± 0.05 V from that of the stack with no layer, for an unknown cause. So the zero of these shifts is unsure by about that much, and those from the blank were mostly more negative than the measured ones. This layer's mean shift is negative from the blank and positive from the stack with no layer, so the calculation doesn't show which way it moves a threshold.", "threshold_shift_of_all_cells_V": {"mean": -0.106, "standard_error": 0.07, "cells": 124, "mean_from_the_stack_with_no_layer": 0.166}, "r2SCAN": {"vacuum_step_hafnia_less_silica_eV": -2.051, "slab_gap_eV": 1.063, "highest_filled_state_shares": {"O": 0.96, "Si": 0.04, "Hf": 0.0, "Ge": 0.01, "Th": 0.0}, "lowest_empty_state_shares": {"O": 0.47, "Si": 0.0, "Hf": 0.02, "Ge": 0.5, "Th": 0.01}, "threshold_shift_V": 1.075, "largest_force_left_eV_per_angstrom": 1.724, "dopants": {"Ge": {"effective_coordination_number": 3.72, "oxygen_bond_angstrom": 1.745, "share_of_its_oxygens_on_Si": 0.21, "share_of_its_oxygens_on_Hf": 0.53}, "Th": {"effective_coordination_number": 6.05, "oxygen_bond_angstrom": 2.384, "share_of_its_oxygens_on_Si": 0.2, "share_of_its_oxygens_on_Hf": 0.73}}, "Si_O_Si_bridges": 44, "oxygens_on_one_Si": 9, "O_O_bonds": 0}, "structure_from_the_learned_potentials": {"cell_angstrom": [10.5, 10.5, 30.0], "elements": "O O O O O O Si O Si Si Si O O O O O Si Si Si O O O O O O Si Si Si O O O Si O O O O Si O O O O Si O O O O Si Si O O Si Si O O Si O O O O O Si Si Si Si O O O Si O O O Si O O Hf O O Hf O Hf O O O Hf O Hf O O O O Hf O Hf Hf Hf Hf O O O O O O Hf O O O Hf O Hf O O O O Hf O O Hf Hf O O O Hf O O Hf O Hf O O O Hf Hf O O O Hf Hf O O O O Hf O O O Ge Th O Ge Ge O O Ge O Ge O O Th O Ge O O O O O O O O", "tags": "101110011011010001010010011000100001011110010000100011110011111001010101211122122221221112212111211211222111121122221212211221122111221221112221111111111111111111111111", "positions_angstrom": [[6.115, 5.771, 10.028], [5.072, 6.774, 6.755], [4.368, 7.303, 10.187], [7.899, 4.742, 11.818], [10.061, 6.21, 12.258], [7.881, 7.636, 6.418], [1.552, 8.604, 6.761], [6.54, 8.545, 11.142], [4.462, 5.661, 9.914], [4.148, 9.952, 6.593], [8.119, 8.958, 10.807], [1.292, 8.246, 12.078], [2.979, 3.093, 6.662], [3.298, 2.386, 12.274], [3.766, 5.393, 8.485], [9.77, 1.144, 8.85], [4.413, 2.364, 6.894], [5.775, 3.535, 17.068], [8.202, 1.289, 9.254], [3.943, 4.478, 10.851], [1.189, 4.68, 8.244], [5.832, 3.13, 6.586], [1.475, 0.478, 12.05], [2.469, 7.542, 7.625], [9.342, 5.638, 5.697], [1.048, 6.702, 11.787], [3.035, 0.795, 12.009], [9.357, 4.074, 6.144], [6.7, 7.83, 8.61], [0.802, 9.751, 7.624], [1.204, 6.452, 10.176], [0.252, 5.694, 9.105], [4.373, 0.968, 6.046], [9.897, 6.681, 8.105], [2.63, 5.498, 6.162], [8.48, 7.291, 10.537], [3.447, 0.871, 9.047], [7.817, 2.455, 10.291], [0.532, 9.802, 10.171], [5.887, 3.048, 11.97], [3.028, 1.711, 15.162], [7.42, 2.819, 6.866], [1.883, 1.278, 8.864], [4.23, 4.5, 13.443], [0.444, 3.66, 6.056], [4.423, 2.023, 8.482], [1.805, 4.212, 6.788], [0.62, 0.262, 8.863], [6.505, 4.905, 20.634], [3.784, 10.035, 8.186], [9.432, 7.019, 6.565], [6.34, 7.835, 7.032], [3.796, 10.418, 13.152], [9.628, 4.947, 9.989], [6.027, 7.448, 10.053], [2.081, 5.744, 12.582], [8.34, 2.939, 5.458], [7.462, 1.465, 7.799], [3.213, 6.553, 14.81], [3.75, 0.508, 10.583], [4.377, 3.572, 12.122], [8.923, 5.825, 11.165], [2.887, 5.283, 13.894], [3.541, 6.37, 7.21], [8.438, 3.956, 7.542], [7.861, 10.257, 9.806], [2.795, 9.296, 5.888], [7.485, 3.166, 11.722], [5.598, 9.187, 6.468], [9.242, 9.437, 11.83], [0.24, 7.899, 6.021], [0.434, 9.66, 11.909], [7.789, 3.184, 22.524], [7.709, 0.734, 18.356], [2.296, 6.968, 20.503], [5.383, 1.968, 16.868], [7.789, 10.186, 22.525], [3.95, 1.431, 23.021], [0.988, 8.398, 21.017], [1.285, 6.68, 24.116], [7.833, 1.433, 24.481], [10.317, 6.682, 22.722], [10.316, 3.182, 22.724], [7.617, 3.19, 20.33], [2.58, 4.93, 24.492], [1.286, 3.18, 24.117], [3.878, 8.246, 20.756], [4.694, 4.72, 17.151], [9.002, 1.487, 20.742], [7.832, 4.932, 24.48], [6.54, 3.179, 24.111], [6.09, 6.651, 18.92], [9.203, 4.931, 23.009], [2.384, 3.269, 20.46], [4.909, 5.012, 19.272], [7.9, 10.211, 20.352], [0.139, 1.43, 24.537], [4.926, 10.281, 18.47], [2.396, 9.459, 15.574], [5.393, 1.429, 24.542], [9.473, 9.512, 18.962], [0.658, 2.987, 19.504], [1.286, 10.179, 24.117], [0.138, 4.931, 24.538], [2.539, 6.684, 22.535], [6.42, 1.458, 20.542], [6.806, 0.486, 16.605], [8.98, 4.899, 20.86], [4.875, 8.331, 18.987], [10.315, 10.18, 22.726], [3.618, 1.59, 20.856], [6.556, 8.735, 20.052], [5.064, 10.18, 22.729], [6.539, 6.679, 24.11], [2.58, 1.434, 24.494], [5.392, 8.429, 24.542], [8.861, 4.798, 16.501], [9.203, 1.431, 23.009], [3.727, 4.909, 20.936], [2.538, 3.185, 22.534], [7.79, 6.684, 22.524], [7.61, 6.798, 20.348], [1.996, 4.319, 14.911], [2.58, 8.432, 24.491], [3.952, 8.43, 23.02], [8.774, 8.415, 21.014], [10.257, 4.871, 19.255], [5.392, 4.93, 24.542], [7.832, 8.432, 24.479], [8.793, 3.598, 18.493], [4.862, 1.565, 19.284], [9.14, 8.09, 17.164], [0.138, 8.429, 24.539], [5.064, 3.18, 22.729], [1.338, 7.849, 18.577], [6.54, 10.179, 24.111], [9.203, 8.43, 23.009], [9.361, 3.996, 14.828], [1.309, 0.254, 19.13], [4.448, 7.916, 16.979], [5.064, 6.679, 22.728], [3.95, 4.93, 23.021], [2.538, 10.186, 22.535], [3.462, 6.48, 18.857], [6.142, 3.325, 18.743], [5.695, 8.077, 15.645], [2.335, 6.601, 16.798], [8.404, 6.616, 16.105], [1.528, 2.625, 15.158], [3.586, 0.071, 14.876], [1.312, 5.21, 20.422], [0.102, 9.743, 13.678], [9.13, 2.342, 14.329], [0.395, 7.672, 15.898], [0.646, 9.31, 15.212], [8.966, 6.68, 18.805], [0.74, 2.45, 16.682], [10.09, 1.37, 18.164], [8.228, 1.376, 15.524], [0.667, 9.211, 19.536], [5.189, 10.105, 15.473], [10.104, 9.947, 16.51], [0.3, 5.278, 17.353], [7.072, 3.966, 16.284], [3.606, 3.229, 18.929], [8.235, 2.27, 12.844], [0.331, 1.947, 14.059], [7.298, 8.975, 16.724]]}, "structure_after_r2SCAN": {"cell_angstrom": [10.5, 10.5, 30.0], "elements": "O O O O O O Si O Si Si Si O O O O O Si Si Si O O O O O O Si Si Si O O O Si O O O O Si O O O O Si O O O O Si Si O O Si Si O O Si O O O O O Si Si Si Si O O O Si O O O Si O O Hf O O Hf O Hf O O O Hf O Hf O O O O Hf O Hf Hf Hf Hf O O O O O O Hf O O O Hf O Hf O O O O Hf O O Hf Hf O O O Hf O O Hf O Hf O O O Hf Hf O O O Hf Hf O O O O Hf O O O Ge Th O Ge Ge O O Ge O Ge O O Th O Ge O O O O O O O O", "tags": "101110011011010001010010011000100001011110010000100011110011111001010101211122122221221112212111211211222111121122221212211221122111221221112221111111111111111111111111", "positions_angstrom": [[6.084, 5.811, 10.052], [5.072, 6.774, 6.755], [4.34, 7.37, 10.146], [7.89, 4.818, 11.794], [10.091, 6.205, 12.275], [7.881, 7.636, 6.418], [1.552, 8.604, 6.761], [6.566, 8.527, 11.15], [4.438, 5.726, 9.906], [4.148, 9.952, 6.593], [8.136, 8.979, 10.805], [1.177, 8.37, 12.161], [2.979, 3.093, 6.662], [3.274, 2.515, 12.272], [3.766, 5.393, 8.485], [9.77, 1.144, 8.85], [4.413, 2.364, 6.894], [5.529, 4.109, 17.164], [8.202, 1.289, 9.254], [3.904, 4.592, 10.887], [1.189, 4.68, 8.244], [5.832, 3.13, 6.586], [1.437, 0.627, 12.003], [2.469, 7.542, 7.625], [9.342, 5.638, 5.697], [1.027, 6.824, 11.787], [2.988, 0.941, 11.954], [9.357, 4.074, 6.144], [6.7, 7.83, 8.61], [0.802, 9.751, 7.624], [1.179, 6.502, 10.191], [0.252, 5.694, 9.105], [4.373, 0.968, 6.046], [9.897, 6.681, 8.105], [2.63, 5.498, 6.162], [8.573, 7.352, 10.542], [3.447, 0.871, 9.047], [7.759, 2.423, 10.343], [0.501, 9.836, 10.186], [5.872, 3.167, 12.069], [3.023, 2.122, 15.16], [7.42, 2.819, 6.866], [1.883, 1.278, 8.864], [4.188, 4.632, 13.483], [0.444, 3.66, 6.056], [4.423, 2.023, 8.482], [1.805, 4.212, 6.788], [0.62, 0.262, 8.863], [6.264, 5.402, 20.77], [3.784, 10.035, 8.186], [9.432, 7.019, 6.565], [6.34, 7.835, 7.032], [3.753, 10.61, 13.163], [9.634, 4.958, 10.001], [5.996, 7.485, 10.039], [2.159, 6.013, 12.628], [8.34, 2.939, 5.458], [7.462, 1.465, 7.799], [3.362, 6.781, 14.924], [3.764, 0.57, 10.596], [4.355, 3.704, 12.144], [8.954, 5.874, 11.158], [2.953, 5.576, 13.928], [3.541, 6.37, 7.21], [8.438, 3.956, 7.542], [7.856, 10.256, 9.793], [2.795, 9.296, 5.888], [7.463, 3.249, 11.713], [5.598, 9.187, 6.468], [9.195, 9.531, 11.872], [0.24, 7.899, 6.021], [0.373, 9.798, 11.91], [7.584, 3.729, 22.664], [7.588, 1.265, 18.39], [2.106, 7.403, 20.694], [5.296, 2.504, 16.906], [7.584, 10.73, 22.665], [3.746, 1.975, 23.161], [0.864, 8.897, 21.067], [1.08, 7.224, 24.256], [7.628, 1.977, 24.621], [10.112, 7.226, 22.862], [10.111, 3.726, 22.864], [7.403, 3.698, 20.464], [2.375, 5.475, 24.632], [1.081, 3.724, 24.257], [3.663, 8.773, 20.939], [4.393, 5.253, 17.27], [8.782, 2.027, 20.846], [7.628, 5.476, 24.62], [6.335, 3.724, 24.251], [5.876, 7.212, 19.112], [8.998, 5.475, 23.149], [2.165, 3.778, 20.6], [4.7, 5.562, 19.436], [7.767, 10.732, 20.492], [-0.066, 1.975, 24.677], [4.674, 10.754, 18.551], [2.355, 9.885, 15.633], [5.188, 1.974, 24.682], [9.338, 10.061, 19.049], [0.459, 3.461, 19.604], [1.081, 10.724, 24.257], [-0.066, 5.476, 24.678], [2.334, 7.228, 22.675], [6.214, 1.974, 20.565], [6.838, 1.218, 16.647], [8.758, 5.397, 20.981], [4.672, 8.882, 19.278], [10.11, 10.724, 22.866], [3.424, 2.122, 20.959], [6.343, 9.305, 20.248], [4.859, 10.724, 22.869], [6.334, 7.223, 24.25], [2.375, 1.978, 24.634], [5.187, 8.973, 24.682], [8.656, 5.267, 16.532], [8.998, 1.975, 23.149], [3.476, 5.503, 21.044], [2.333, 3.729, 22.674], [7.585, 7.228, 22.664], [7.435, 7.322, 20.519], [1.991, 4.718, 15.009], [2.376, 8.977, 24.631], [3.747, 8.974, 23.16], [8.606, 8.943, 21.118], [9.998, 5.352, 19.362], [5.188, 5.474, 24.682], [7.627, 8.976, 24.619], [8.603, 4.076, 18.535], [4.619, 2.075, 19.384], [9.533, 8.316, 17.369], [-0.067, 8.973, 24.679], [4.859, 3.724, 22.869], [0.749, 8.303, 18.474], [6.335, 10.723, 24.251], [8.998, 8.974, 23.149], [9.198, 4.495, 14.852], [1.236, 0.732, 19.136], [4.426, 8.257, 17.067], [4.859, 7.224, 22.868], [3.746, 5.474, 23.161], [2.333, 10.731, 22.675], [3.228, 7.13, 18.944], [5.915, 3.899, 18.814], [5.595, 9.086, 16.289], [2.26, 6.723, 16.806], [8.397, 7.166, 16.239], [1.513, 3.023, 15.229], [3.43, 0.471, 14.809], [1.081, 5.705, 20.483], [0.058, 10.094, 13.702], [9.16, 2.831, 14.329], [0.535, 7.921, 15.82], [0.614, 9.603, 15.197], [8.782, 7.123, 19.014], [0.722, 2.899, 16.743], [10.012, 1.873, 18.214], [8.394, 1.991, 15.742], [0.526, 9.74, 19.623], [5.129, 10.615, 15.47], [10.075, 10.179, 16.54], [0.047, 5.819, 17.424], [6.794, 4.601, 16.349], [3.392, 3.777, 19.064], [8.225, 2.454, 12.93], [0.355, 2.481, 14.025], [7.174, 9.565, 16.749]]}, "run_times": ["melt and quench of 2 cells with the learned potential PET-MAD, 64 runs (168 atoms): 2,076 to 5,942 s each on 4 vCPUs (AMD EPYC, Intel Xeon).", "r²SCAN relaxation, 127 runs (168 atoms): 163 to 1,431 s each on 16 vCPUs (AMD EPYC, Intel Xeon).", "HSE06 single point, 4 runs (168 atoms): 518 to 877 s each on 16 vCPUs (AMD EPYC, Intel Xeon)."]}